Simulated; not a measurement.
{"formula": "VFePt2", "space_group": "P4/mmm", "property": "relaxed structure and formation energy", "method": {"name": "r²SCAN", "program": "our DFT code", "known_error": "On magnetic metals in our tests, it missed measured formation enthalpies by 0.08 eV per atom and volumes by 2% on average. Its competing phases and elements may have used any of our builds. Put on one zero, their energies agreed within 0.13 meV per atom in nine of ten, but about one magnetic run in fifty ended in another state."}, "notes": ["A learned potential took the relaxation's first steps, and DFT finished it. No distortion of lower symmetry was looked for, except any that an order of spins or orbitals brings, so the crystal may be unstable against one.", "The values with spin–orbit coupling rest on a further run, with no atom moved and the spins started along c. All the others leave it out. In our tests on six compounds, our DFT code and VASP differed by 0.01 eV per atom on average in the coupling's effect on the formation energy.", "The hull is built from a list of measured and predicted phases of these elements, in the same method. Most of those were relaxed by a learned potential and then loosely by DFT, which in a few left the potential's cell as it was.", "In our tests the cohesive energies of 22 transition metals missed by 0.4 eV per atom on average, and a compound carries its elements' errors in proportion.", "The states at the Fermi level are averaged over about 0.1 eV.", "The formation energy is relative to bcc V, ferromagnetic bcc Fe and fcc Pt.", "r²SCAN puts the magnetic metals Cr, Fe and Co too low in energy beside many of their compounds, so one that has been made can seem unstable, most of all where that element is among its competing phases. In our tests, the formation energies of CoSb, Co₂P, Zr₂Co, HfCo₂, FeGe, FeSi and Cr₃Si lay about 0.1 to 0.2 eV per atom above measured ones, but those of Pt's alloys with Cr or Fe (CrPt₃, FePt, FePt₃ and Fe₃Pt) lay about as far below.", "r²SCAN can give a metal moments that are too large, or that the real one lacks, and can choose the wrong order."], "structure": {"cell": {"a": 3.848, "c": 3.818}, "sites": [["V", "1a", 0, 0, 0], ["Fe", "1c", 0.5, 0.5, 0], ["Pt", "2e", 0, 0.5, 0.5]], "relaxed_in": "r²SCAN", "before_relaxation": {"source": "a calculated one from the Alexandria database", "space_group": "P4/mmm", "cell": {"a": 3.838, "c": 3.843}, "sites": [["V", "1a", 0, 0, 0], ["Fe", "1c", 0.5, 0.5, 0], ["Pt", "2e", 0, 0.5, 0.5]]}}, "values": {"formation_energy_eV_per_atom": -0.539, "energy_above_hull_meV_per_atom": 11, "cohesive_energy_eV_per_atom": 5.71, "band_gap_eV": 0.0, "states_at_fermi_level_per_eV_per_atom": 0.41, "unenhanced_sommerfeld_coefficient_mJ_per_K2_per_mol_of_atoms": 0.97, "density_g_per_cm3": 14.6, "volume_Å3_per_atom": 14.13, "magnetic_order": "ferrimagnetic", "kind_of_order_is_decided_in_this_method": true, "net_moment_μB_per_formula_unit": 0.98, "formation_energy_with_spin_orbit_eV_per_atom": -0.527, "band_gap_with_spin_orbit_eV": 0.0, "states_at_fermi_level_with_spin_orbit_per_eV_per_atom": 0.42, "dimensions_of_bonding": 3, "is_polar": false, "nearest_neighbours_Å": {"Fe–Pt": 2.71, "V–Pt": 2.71}, "neighbours": {"V": "8 Pt at 2.71 Å and 4 Fe at 2.72 Å [cuboctahedron]", "Fe": "8 Pt at 2.71 Å and 4 V at 2.72 Å [cuboctahedron]", "Pt": "4 V at 2.71 Å, 4 Fe at 2.71 Å and 4 Pt at 2.72 Å [cuboctahedron]"}, "shortest_distances_of_other_pairs_Å": {"V–V": 3.82, "Fe–Fe": 3.82}, "lowest_mixture_of_other_formulas": [{"formula": "VFe5Pt6", "space_group": "Cmmm", "share_of_atoms": 0.6, "formation_energy_eV_per_atom": -0.417, "structure_is_from": "Alexandria"}, {"formula": "VPt", "space_group": "Pmma", "share_of_atoms": 0.4, "formation_energy_eV_per_atom": -0.678, "structure_is_from": "the Materials Project"}], "energy_above_that_mixture_meV_per_atom": -17}, "notes_on_the_results": {"notes": ["The crystal lies 11 meV per atom above another structure of this formula, one built by analogy with a form of VNiPt₂, in space group Pmmn. That structure has a formation energy of −0.550 eV per atom and 14.1 Å³ per atom, and is listed with 8 atoms in its primitive cell. On its own mesh of k-points, that structure's gap is zero in r²SCAN.", "The relaxed crystal is itself among the listed phases, one from Alexandria."]}, "run_times": {"relaxation_and_ground_state": ["The learned potential PET-OMat, first guess at the structure, which DFT may not use (4 atoms): 8 s on 4 vCPUs (Intel Xeon).", "Our DFT code, r²SCAN single point (4 atoms, 150 k-points, spin-polarised): 47 s on 4 vCPUs (Intel Xeon).", "Our DFT code, r²SCAN relaxation (4 atoms, 686 k-points, spin-polarised, 6 steps): 21 s on 4 vCPUs (Intel Xeon).", "Our DFT code, r²SCAN relaxation, 2 runs (spin-polarised): 8 s (8 atoms, 7×7×7 k-mesh, 7 steps) and 18 s (4 atoms, 3,456 k-points, 4 steps) on 16 vCPUs.", "Our DFT code, r²SCAN single point, 13 runs (light settings): from 6 s (4 atoms, 588 k-points) to 47 s (16 atoms, 150 k-points, spin-polarised) on 4 vCPUs (Intel Xeon), summing to 4.0 min.", "Our DFT code, r²SCAN single point (8 atoms, 9×9×9 k-mesh, spin-polarised): 11 s on 16 vCPUs (Intel Xeon).", "Our DFT code, r²SCAN single point with band energies (4 atoms, 3,456 k-points, bands at 322 k-points, spin-polarised): 19 s on 16 vCPUs (Intel Xeon).", "Our DFT code, r²SCAN single point with density of states (4 atoms, 2,662 k-points, spin-polarised): 32 s on 4 vCPUs (Intel Xeon).", "Our DFT code, r²SCAN+SOC single point with density of states (4 atoms, 2,662 k-points): 29 s on 16 vCPUs (Intel Xeon).", "Together these used 46 vCPU-minutes."]}}